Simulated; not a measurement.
{"formula": "Hg3AsS4Br", "space_group": "P6_3mc", "property": "an insulator's quasiparticle gap, as photoemission measures it", "method": {"name": "G₀W₀, starting from the crystal as relaxed in r²SCAN", "program": "dft", "settings": {"start": "PBE"}, "as_run": ["G₀W₀ from PBE, by the DFT code, on the structure that r²SCAN relaxed in the DFT code, with the screening's full dependence on frequency and without spin–orbit coupling or phonons."], "by_quantity": ["band gap, least direct gap: G₀W₀ from PBE"], "in_general": "One step of many-body perturbation theory corrects a starting functional's band edges for screened exchange and correlation. Excitons, phonons and spin–orbit coupling, which usually lower absorption edges, are left out. Started from r²SCAN it averaged 0.1 eV above 24 simple solids' measured gaps, and started from HSE06 0.3, scattering by 0.2. From r²SCAN, shallow filled d levels left gaps too narrow, by 1.4 eV in CuCl and 0.5 in ZnO, probably partly because our basis is incomplete. The DFT code calculates the quasiparticle levels. Our own scripts extrapolate them in plane waves and k-points, interpolate the corrections onto the crystal's denser bands, and for heavy atoms may estimate spin–orbit coupling from its effect in r²SCAN.", "caveats": ["One step of GW depends on its start. From PBE it usually leaves gaps too narrow, most with shallow filled d levels, or where it more than doubles PBE's gap."]}, "notes": ["G₀W₀ from PBE, by the DFT code, on the structure that r²SCAN relaxed in the DFT code, with the screening's full dependence on frequency and without spin–orbit coupling or phonons."], "values": {"band_gap_by_G₀W₀_from_PBE_in_eV": 2.46, "least_direct_gap_by_G₀W₀_from_PBE_in_eV": 2.69, "excess_of_the_least_direct_gap_over_the_band_gap_by_G₀W₀_from_PBE_in_eV": 0.23}, "structure": {"cell": {"a": 7.505, "c": 9.626}, "sites": [["Hg", "6c", 0.496, 0.504, 0], ["As", "2a", 0, 0, 0.0128], ["S", "2b", "1/3", "2/3", 0.1328], ["S", "6c", 0.1492, 0.8508, 0.3874], ["Br", "2b", "1/3", "2/3", 0.7174]], "relaxed_in": "r²SCAN", "starting_structure": "a measured one from the Crystallography Open Database"}, "notes_on_the_results": {"notes": ["Band gap by G₀W₀: 2.46 eV, indirect, from K to Γ. The least direct gap is 2.69 eV, at Γ.", "In PBE, G₀W₀'s two edge states lie 1.52 eV apart. With bare exact exchange in place of PBE's exchange and correlation they would lie 7.5 eV apart, so screening takes back 5.1 eV. The quasiparticles' weights Z are 0.74 at the top and 0.77 at the bottom.", "Convergence: 18 k-points, with the screening and the empty bands cut off at 100 eV, give an unconverged 2.36 eV. Extrapolating the mesh, from 8 and 18 points, changes that by +0.07 eV. Extrapolating the basis, by runs with harder PAW files and cutoffs of up to 260 eV on a coarser mesh, and by a remainder that is fitted to higher cutoffs in small cells, changes it by +0.04 eV. The numerical error is about ±0.08 eV, mostly from the k-mesh.", "Spin–orbit coupling changes r²SCAN's gap by under 0.02 eV."], "on_the_method": {"caveats": ["The numerical error is about ±0.08 eV, mostly from the k-mesh."], "uncertainty_of_the_calculation": {"band gap": "0.08 eV"}}}, "run_times": {"this_calculation": ["G₀W₀@PBE quasiparticle energies with their ground state, 3 runs (18 atoms): from 61 s (1 k-point, 1,172 bands, 100 eV screening cutoff) to 8.8 min (2×2×2 k-mesh, 1,172 bands, 100 eV screening cutoff) on 4 vCPUs (AMD EPYC), summing to 12 min.", "G₀W₀@PBE quasiparticle energies with their ground state, 2 runs (18 atoms): 1.8 min (1 k-point, 2,376 bands, 165 eV screening cutoff) and 16 min (18 k-points, 1,172 bands, 100 eV screening cutoff) on 16 vCPUs.", "G₀W₀@PBE quasiparticle energies with their ground state (18 atoms, 1 k-point, 4,586 bands, 260 eV screening cutoff): 4.5 min on 60 vCPUs (AMD EPYC).", "r²SCAN single point with band energies, 2 runs (18 atoms, 3×3×3 k-mesh, bands at 4 k-points): 15 to 30 s each on 4 vCPUs (AMD EPYC).", "r²SCAN+SOC single point with band energies (18 atoms, 3×3×3 k-mesh, with a search for the band edges over many further k-points): 83 s on 16 vCPUs (Intel Xeon).", "Together these used 10 vCPU-hours."]}}